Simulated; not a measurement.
{"formula": "Ta4InC2As", "space_group": "P-6m2", "property": "optical response and colour of a metal", "method": {"name": "r²SCAN", "program": "dft", "known_error": "In our tests on 21 metals, its reflectance near 633 nm missed the measured one by 4 percentage points in the median, but by 19 to 28 in copper, TiN and AuAl₂, and in an earlier test by 38 in VN."}, "notes": ["The spectrum is that of independent particles, without local fields or spin–orbit coupling. The free electrons' damping isn't calculated, but taken as 0.1 eV. The transitions between bands are smeared by 0.1 eV, and their lifetimes, which would smooth peaks and dips, are left out.", "A reflectance is a flat surface's at normal incidence, and the colour is that of its mirror reflection in daylight. They and ε are means over polarisations. The film is free-standing and has that mean ε, and the sunlight is AM1.5G. The sphere is far smaller than the wavelength, and a value for a range is a mean over photon energy.", "The lowest plasmon is taken as the first energy at which ε₁ rises through zero with an ε₂ under 2, or under 5 if that zero is sharp. The strongest peak of energy loss can lie far higher. Over 8 eV ε₁ often grazes zero, so the plasmon can be many eV wide, and another zero could have counted. Its energy hasn't been tested against measurement."], "structure": {"cell": {"a": 3.249, "c": 13.042}, "sites": [["Ta", "2g", 0, 0, 0.3579], ["Ta", "2h", "1/3", "2/3", 0.1813], ["In", "1a", 0, 0, 0], ["C", "2i", "2/3", "1/3", 0.2672], ["As", "1d", "1/3", "2/3", 0.5]], "relaxed_in": "r²SCAN", "starting_structure": "a calculated one from the Open Quantum Materials Database"}, "values": {"unscreened_plasma_energy_of_free_electrons_eV": 4.52, "least_unscreened_plasma_energy_over_polarisations_eV": 2.73, "polarisation_of_plasmon_and_onset": "across c", "lowest_plasmon_eV": 21.0, "interband_onset_eV": null, "reflectance_percent": {"450 nm": 48, "550 nm": 48, "633 nm": 47, "650 nm": 48}, "permittivity_at_633_nm": {"ε1": 5.8, "ε2": 18}, "interband_ε2": {"0.5 eV": 56, "0.75 eV": 28, "1 eV": 31, "1.25 eV": 28, "1.5 eV": 19, "2 eV": 18, "3 eV": 16, "5 eV": 12}, "colour_CIELAB": {"L*": 75, "a*": -1, "b*": 0, "C*": 1}, "sunlight_absorbed_by_an_opaque_piece_percent": 45, "daylight_through_a_10_nm_film_percent": 24, "width_of_hyperbolic_range_eV": 0.0, "absorption_of_a_small_sphere_in_water_um2_per_um3": {"400 to 700 nm": 12, "700 to 1350 nm": 6.1}, "mean_interband_ε2_from_800_to_2500_nm": 29}, "ground_state": {"method": "r²SCAN", "program": "dft", "energy_above_hull_meV_per_atom": 69, "magnetic_order": "none"}, "notes_on_the_results": {"notes": ["The free electrons' plasma energy is 4.52 eV (5.2 across c and 2.7 along c). The plasmon is given for light polarised across c, where the crystal conducts best. That polarisation's ε₁ first rises through zero at 1.71 eV, but with an ε₂ of 16 that is too damped to count as a plasmon. The lowest zero that is sharp, or has little loss, is the plasmon at 21.00 eV.", "For light polarised across c, the ε₂ of the transitions between bands is already over 1 at 0.3 eV, the lowest energy that is looked at, so no onset is given. A clear window, in which it stays under 1 just above the plasmon, is looked for only where the plasmon lies under 5 eV.", "At 633 nm, by axis, ε is 3.6 + 13i across c and 10 + 28i along c. Depending on the polarisation, it reflects 43% across c and 55% along c, a contrast of 12 points.", "The absorption of a small sphere of it in water has no strong, clear peak between 0.5 and 5 eV, but rises to 42 μm² per μm³ by 5 eV. The sphere's plasmon needs ε₁ near −3.5 and a small ε₂.", "From 5.57 eV to 6.63 eV, ε₁ is negative for one polarisation and positive for another, and that is the widest of several such stretches. But to count as hyperbolic it has to be larger in size than ε₂ in both, and no such range is 0.05 eV wide. Within that stretch it comes nearest at 5.73 eV, where ε is −1.1 + 8.4i across c and 1.1 + 8.4i along c."]}, "run_times": {"this_property": ["r²SCAN single point with independent-particle optics (8 atoms, 676 k-points, 103 bands, k·p interpolation between the k-points): 70 s on 4 vCPUs (Intel Xeon)."]}}